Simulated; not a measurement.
{"formula": "Bi2Ti4O11", "space_group": "C2/m", "property": "refractive index and optical absorption", "method": {"name": "r²SCAN by independent particles, moved to HSE06's gap, without excitons, local fields, phonons or spin–orbit coupling", "program": "dft", "known_error": "In our tests on 54 crystals with direct gaps over 1.2 eV, it missed the refractive index measured below the gap by 3% on average, while Abbe numbers were about a quarter too high, and absorption near the edge was often only half the measured."}, "notes": ["If p, d or f levels of Bi form a band edge, spin–orbit coupling mixes them, which can brighten a weak or forbidden transition, though not one that parity forbids, and can shrink the spread between polarisations.", "The onsets share the error of HSE06's gap. In our tests on 25 oxides of early transition metals to which it gave 2 to 4 eV, HSE06 missed the measured gap, mostly an edge of absorption, by 0.4 eV on average, and was usually too wide.", "Coordinates of k are in the reciprocal axes of the conventional cell."], "values": {"refractive_index_at_long_wavelengths": 2.36, "electronic_permittivity": 5.56, "refractive_index_at_589_nm": 2.45, "refractive_index_at_589_nm_by_polarisation": {"at 21° from a": 2.36, "at 22° from c": 2.49, "along b": 2.49}, "birefringence_at_long_wavelengths": 0.112, "birefringence_at_589_nm": 0.132, "abbe_number": 20, "onset_of_direct_absorption_at_1_per_μm_eV": 4.19, "onset_above_band_gap_eV": 0.66, "onset_of_direct_absorption_at_10_per_μm_eV": 4.48, "direct_absorption_at_589_nm_per_μm": 0, "efficiency_of_an_ideal_solar_cell_0.5_μm_thick_by_direct_absorption_percent": 0.0}, "structure": {"cell": {"a": 14.723, "b": 3.777, "c": 10.164, "beta": 132.79}, "sites": [["Bi", "4i", 0.3898, 0, 0.1404], ["Ti", "4i", 0.1191, 0, 0.5331], ["Ti", "4i", 0.1618, 0, 0.2183], ["O", "2a", 0, 0, 0], ["O", "4i", 0.0633, 0, 0.6683], ["O", "4i", 0.1255, 0, 0.3551], ["O", "4i", 0.2094, 0, 0.0501], ["O", "4i", 0.2994, 0, 0.7601], ["O", "4i", 0.3547, 0, 0.4291]], "relaxed_in": "r²SCAN", "starting_structure": "a calculated one from the Materials Project"}, "ground_state": {"method": "r²SCAN", "program": "dft", "energy_above_hull_meV_per_atom": 0, "magnetic_order": "none"}, "notes_on_the_results": {"notes": ["Every transition is moved up by 1.06 eV, which makes the least direct gap 3.99 eV, as in HSE06. The band gap in HSE06 is 3.53 eV, and without phonons nothing is absorbed between the two.", "The transition across r²SCAN's least direct gap, at the zone-boundary point k = (0, 0, 0.5), is weak: its Kane energy 2|p|²/m is 0.02 eV, as a mean over polarisations. The first transition at that point whose mean Kane energy is 1 eV or more lies 0.77 eV higher.", "Some polarisation reaches 1 per μm at 4.17 eV, and at 4.51 eV all of them do, a spread of 0.34 eV.", "Up to 11 eV, the mean ε₂, smoothed, has peaks of 9.1 at 5.9 eV and 7.2 at 8.2 eV.", "Spin–orbit coupling, which is left out, narrows the band gap by 0.16 eV, but hardly changes the least direct one.", "The remaining notes are on the crystal's structure and ground state.", "Without spin–orbit coupling, a wide gap in r²SCAN of an oxide of Bi is typically within about 10% of the measured edge of absorption."]}, "run_times": {"this_property": ["HSE06 single point with band energies (17 atoms, 60 k-points, bands at 4 k-points): 95 s on 16 vCPUs (AMD EPYC).", "r²SCAN single point with independent-particle optics, 2 runs (17 atoms, 81 k-points): 19 s (1 k-point for the optics, 46 empty bands) and 4.2 min (67 empty bands) on 4 vCPUs (AMD EPYC).", "Together these used 43 vCPU-minutes."]}}